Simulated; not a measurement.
{"material": "GaN with Lu on 8.33% of the cation sites, as a (0001) film at -3% biaxial strain", "wanted": "its permittivity, stiffness and piezoelectric constants", "series": ["GaN with 4 X on cation sites, in a cell of 48 formula units, as a film at -3% strain: the element X changes", "GaN with 4 Lu on cation sites, in a cell of 48 formula units, as a film: the strain changes", "GaN with n Lu on cation sites, in a cell of 48 formula units, as a film at -3% strain: the number n changes"], "method": "Plane-wave PAW DFT in our DFT code, at 0 K, in a neutral periodic cell of 48 formula units, Ga44Lu4N48, with a smooth cutoff centred at 570 eV (510 in HSE06). Structures were searched with the learned potential PET-MAD, and relaxed on the forces of r²SCAN+rVV10. The cations are in one fixed quasi-random arrangement. The film is a bulk cell with no surfaces, whose plane is held at this strain from the same composition's stress-free wurtzite phase (positive is tensile). Its height is free. Values in r²SCAN, PBEsol and LDA are each relaxed again in that functional, on its own lattice. Gaps are between the last filled and the first empty level on four k-points that include Γ, after a search for lower electronic states, and HSE06's are on the r²SCAN+rVV10 structures. Optical permittivities and Born charges are by perturbation theory, on k-points that our DFT code refines. The ions' harmonic response, the stiffness and the Berry phases are by finite differences on a shifted 2×2×2 k-mesh.", "definitions": "Permittivities are relative and at fixed strain, stiffnesses are at fixed field, and piezoelectric constants are the proper ones. All are those of one domain, with no part from moving walls, hopping defects or a change of phase. Axis 3 is c, from a cation to the anion that it bonds along c, and the tensors are averaged about it. d33f = e33/C33 and e31f = e31 − e33·C13/C33 are a clamped film's, kt² = e33²/(e33² + ε₀·ε33·C33), and the sound speed is the longitudinal one at open circuit. Stiffnesses are the slopes of the stress in the strained state, and C13 is that of σ3. The effective polar frequency is that at which one vibration with all the Born charges' strength would give the ions' part of the permittivity. The shifts are means along axis 3, for a field or a strain along it, and linearity is tested only there. Coordinations are Hoppe's effective ones.", "known_errors": ["Mean errors of r²SCAN+rVV10 against measurements at room temperature, with marks that were set beforehand: undoped wurtzites' stiffness, 5% on 15 values (mark 10%); undoped wurtzites' piezoelectric constants, 17% on 6 values (mark 20%); undoped wurtzites' static permittivity, 8% on 5 values (mark 15%); d33 in wurtzite alloys other than AlScN, 57% on 4 values (mark 30%), which misses; their gain in d33, 37% on 6 changes with doping (mark 50%); wurtzites' optical permittivity, 12% on 11 values (mark 10%) and 37% on 5 changes with doping (mark 50%), which misses.", "For GaN alone, the sizes were off by these amounts: static permittivity +0 to +1% (2 values); stiffness −2 to +5% (5 values); optical permittivity +1% (1 value).", "Most alloys' measured values are films' or resonators', and laboratories differ by up to about half, so that error may not all be the method's. Strained films, GaN's piezoelectric constants and hosts other than AlN, GaN and ZnO weren't checked against measurements.", "Against denser k-meshes, in three alloys, the semilocal permittivities, stiffnesses and e33 moved by 0.2% at most, and the shears' e by under 2%.", "In 8 polar cells VASP, along our DFT code's patterns of shifts, differed on average by 12.6% in the ions' part of ε33, 1.2% in e33 and 0.3% in C33.", "In 12 nitride alloys, the standard deviation between two or three quasi-random arrangements was 0 to 8% in e33, 1 to 12% in d33f and 0 to 5% in ε33."], "phases": {"wurtzite": {"static_permittivity_33": {"r²SCAN+rVV10": 10.56, "r²SCAN": 10.66, "PBEsol": 11.17, "LDA": 10.73}, "static_permittivity_11": {"r²SCAN+rVV10": 9.22, "r²SCAN": 9.25, "PBEsol": 9.76, "LDA": 9.44}, "optical_permittivity_33": {"r²SCAN+rVV10": 5.73, "r²SCAN": 5.71, "PBEsol": 6.21, "LDA": 6.05}, "optical_permittivity_11": {"r²SCAN+rVV10": 5.37, "r²SCAN": 5.35, "PBEsol": 5.82, "LDA": 5.67}, "e33_C_per_m2": {"r²SCAN+rVV10": 0.5, "r²SCAN": 0.44, "PBEsol": 0.45, "LDA": 0.51}, "e31_C_per_m2": {"r²SCAN+rVV10": -0.68, "r²SCAN": -0.66, "PBEsol": -0.66, "LDA": -0.69}, "e15_C_per_m2": {"r²SCAN+rVV10": -0.48, "r²SCAN": -0.45, "PBEsol": -0.46, "LDA": -0.48}, "d33f_pm_per_V": {"r²SCAN+rVV10": 1.22, "r²SCAN": 1.09, "PBEsol": 1.16, "LDA": 1.23}, "e31f_C_per_m2": {"r²SCAN+rVV10": -0.83, "r²SCAN": -0.79, "PBEsol": -0.8, "LDA": -0.85}, "thickness_coupling_kt2_percent": {"r²SCAN+rVV10": 0.7, "r²SCAN": 0.5, "PBEsol": 0.5, "LDA": 0.7}, "C33_GPa": {"r²SCAN+rVV10": 409, "r²SCAN": 404, "PBEsol": 388, "LDA": 415}, "C11_GPa": {"r²SCAN+rVV10": 372, "r²SCAN": 370, "PBEsol": 351, "LDA": 372}, "C12_GPa": {"r²SCAN+rVV10": 174, "r²SCAN": 170, "PBEsol": 165, "LDA": 177}, "C13_GPa": {"r²SCAN+rVV10": 124, "r²SCAN": 119, "PBEsol": 117, "LDA": 128}, "C44_GPa": {"r²SCAN+rVV10": 77, "r²SCAN": 79, "PBEsol": 73, "LDA": 77}, "sound_speed_along_c_km_per_s": {"r²SCAN+rVV10": 7.75, "r²SCAN": 7.72, "PBEsol": 7.56, "LDA": 7.72}, "gap_eV": {"r²SCAN+rVV10": 2.5, "r²SCAN": 2.51, "PBEsol": 2.03, "LDA": 2.26, "HSE06": 3.39}, "lattice_constants_A": {"r²SCAN+rVV10": [3.125, 5.304], "r²SCAN": [3.131, 5.313], "PBEsol": [3.129, 5.315], "LDA": [3.099, 5.269]}, "what_explains_them_in_r²SCAN+rVV10": {"c_over_a": 1.698, "mean_u": 0.3696, "least_and_most_buckling_of_a_column_A": [0.59, 0.74], "volume_per_cation_site_A3": 22.42, "density_g_per_cm3": 6.85, "by_element": {"Ga": {"coordination": 4.0, "bond_A": 1.924, "bader_charge_e": 1.66, "born_charge_11_33_e": [2.61, 2.78], "shift_against_N_pm_per_MV_per_cm": 0.21, "shift_against_N_pm_per_percent_of_strain": 0.59}, "Lu": {"coordination": 4.0, "bond_A": 2.116, "bader_charge_e": 1.93, "born_charge_11_33_e": [2.88, 2.98], "shift_against_N_pm_per_MV_per_cm": 0.2, "shift_against_N_pm_per_percent_of_strain": 2.4}, "N": {"coordination": 3.9, "bond_A": 1.932, "bader_charge_e": -1.69, "born_charge_11_33_e": [-2.64, -2.8]}}, "mean_stress_in_the_plane_GPa": -13.1, "effective_polar_frequency_11_33_per_cm": [580, 549], "ions'_part_of_the_permittivity_33": {"linear": 4.83, "between fields of ±1 MV/cm": 4.83}, "with_the_ions_clamped": {"e33_C_per_m2": -0.99, "C33_GPa": 481}, "ions'_part_of_e33_C_per_m2": {"linear": 1.49, "between strains of ±0.5%": 1.49}}}}, "changes": {"from": "GaN with Lu on 8.33% of the cation sites, as a (0001) film at 0% biaxial strain", "the wurtzite phase's static permittivity along c": {"r²SCAN+rVV10": -0.55, "r²SCAN": -0.54, "PBEsol": -0.59, "LDA": -0.55, "methods_agree_on_the_sign": "yes"}, "the wurtzite phase's e33, in C/m²": {"r²SCAN+rVV10": -0.53, "r²SCAN": -0.53, "PBEsol": -0.53, "LDA": -0.54, "methods_agree_on_the_sign": "yes"}, "the wurtzite phase's d33 with its plane clamped, in pm/V": {"r²SCAN+rVV10": -1.81, "r²SCAN": -1.76, "PBEsol": -1.88, "LDA": -1.8, "methods_agree_on_the_sign": "yes"}, "the wurtzite phase's thickness coupling kt², in %": {"r²SCAN+rVV10": -2.4, "r²SCAN": -2.2, "PBEsol": -2.3, "LDA": -2.4, "methods_agree_on_the_sign": "yes"}, "the wurtzite phase's C33, in GPa": {"r²SCAN+rVV10": 67, "r²SCAN": 65, "PBEsol": 64, "LDA": 69, "methods_agree_on_the_sign": "yes"}}, "r²SCAN+rVV10_structure_of_the_wurtzite_phase": {"cell_A": [[9.374, 0.0, 0.0], [0.0, 10.824, 0.0], [0.0, 0.0, 10.608]], "fractional_positions": {"Ga": "0.9987 0.0018 0.0001; 0.1650 0.2504 0.9991; 0.0013 0.1673 0.2500; 0.1614 0.4160 0.2467; 0.9962 0.9996 0.4992; 0.1618 0.2512 0.4990; 0.9998 0.1668 0.7490; 0.1636 0.4169 0.7541; 0.9980 0.5006 0.9997; 0.1643 0.7496 0.0006; 0.0013 0.6670 0.2494; 0.1627 0.9160 0.2456; 0.9953 0.4990 0.5003; 0.1611 0.7524 0.4986; 0.0011 0.6652 0.7495; 0.1621 0.9153 0.7556; 0.3322 0.0002 0.9999; 0.5005 0.2471 0.0053; 0.3299 0.1697 0.2465; 0.5035 0.4114 0.2460; 0.5049 0.2467 0.4936; 0.3308 0.1633 0.7533; 0.3304 0.5020 0.0073; 0.4979 0.7513 0.9954; 0.3301 0.6733 0.2471; 0.5001 0.9197 0.2442; 0.5030 0.7531 0.5053; 0.3293 0.6704 0.7533; 0.5014 0.9169 0.7552; 0.6682 0.0009 0.9993; 0.8333 0.2495 0.9991; 0.6693 0.1648 0.2495; 0.8359 0.4124 0.2501; 0.6726 0.9978 0.4984; 0.8336 0.2490 0.4991; 0.6681 0.1610 0.7473; 0.8377 0.4153 0.7503; 0.6693 0.4992 0.0019; 0.8362 0.7522 0.9958; 0.8371 0.9199 0.2487; 0.6742 0.4979 0.5029; 0.8359 0.7507 0.5054; 0.6699 0.6689 0.7494; 0.8356 0.9175 0.7502", "Lu": "0.3344 0.0004 0.5008; 0.5021 0.4105 0.7570; 0.3322 0.5019 0.4925; 0.6663 0.6698 0.2534", "N": "0.0004 0.0039 0.1828; 0.1645 0.2513 0.1815; 0.9986 0.1647 0.4346; 0.1484 0.4110 0.4270; 0.0005 0.0011 0.6842; 0.1670 0.2505 0.6853; 0.9996 0.1671 0.9329; 0.1655 0.4174 0.9384; 0.9974 0.5013 0.1830; 0.1637 0.7499 0.1827; 0.9978 0.6644 0.4349; 0.1514 0.9130 0.4269; 0.0007 0.4991 0.6847; 0.1642 0.7520 0.6841; 0.0003 0.6657 0.9326; 0.1641 0.9163 0.9389; 0.3304 0.0022 0.1859; 0.5010 0.2446 0.1866; 0.3308 0.1821 0.4269; 0.5185 0.4104 0.4293; 0.3304 0.9959 0.7030; 0.4988 0.2309 0.6753; 0.3329 0.1681 0.9372; 0.4977 0.4164 0.9573; 0.3327 0.5015 0.1938; 0.4868 0.7580 0.1746; 0.3338 0.6869 0.4289; 0.5168 0.9115 0.4261; 0.3227 0.5061 0.6927; 0.4988 0.7507 0.6899; 0.3307 0.6670 0.9366; 0.5011 0.9188 0.9372; 0.6692 0.0001 0.1824; 0.8350 0.2476 0.1836; 0.6712 0.1625 0.4329; 0.8345 0.4140 0.4339; 0.6682 0.9955 0.6835; 0.8326 0.2490 0.6839; 0.6662 0.1674 0.9328; 0.8337 0.4155 0.9338; 0.6707 0.4884 0.1817; 0.8472 0.7583 0.1772; 0.6683 0.6658 0.4550; 0.8350 0.9140 0.4336; 0.6803 0.5047 0.6839; 0.8372 0.7522 0.6884; 0.6672 0.6667 0.9358; 0.8338 0.9188 0.9330"}}, "run_times": ["one phase's search with PET-MAD, and its r²SCAN+rVV10 relaxations in our DFT code (96 atoms): 175 s on 4 vCPUs (AMD EPYC).", "one phase's search with PET-MAD, and its r²SCAN+rVV10 relaxations in our DFT code (96 atoms): 116 s on 8 vCPUs (AMD EPYC).", "one phase's r²SCAN+rVV10 relaxations in our DFT code as a clamped film, with starts and steps from PET-MAD (96 atoms): 153 s on 8 vCPUs (Intel Xeon).", "r²SCAN+rVV10 relaxations and responses to fields and strains, for 1 phase, in our DFT code (96 atoms): 4,162 s on 16 vCPUs (Intel Xeon).", "the phases relaxed again in r²SCAN, in our DFT code, with steps from PET-MAD (96 atoms): 267 s on 8 vCPUs (Intel Xeon).", "r²SCAN relaxations and responses to fields and strains, for 1 phase, in our DFT code (96 atoms): 9,080 s on 16 vCPUs (Intel Xeon).", "the phases relaxed again in PBEsol, in our DFT code, with steps from PET-MAD (96 atoms): 66 s on 8 vCPUs (AMD EPYC).", "PBEsol relaxations and responses to fields and strains, for 1 phase, in our DFT code (96 atoms): 3,489 s on 16 vCPUs (Intel Xeon).", "the phases relaxed again in LDA, in our DFT code, with steps from PET-MAD (96 atoms): 83 s on 8 vCPUs (AMD EPYC).", "LDA relaxations and responses to fields and strains, for 1 phase, in our DFT code (96 atoms): 2,941 s on 16 vCPUs (Intel Xeon).", "HSE06 single points in our DFT code, with a search for lower electronic states (96 atoms): 283 s on 16 vCPUs (Intel Xeon)."]}